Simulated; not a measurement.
{"formula": "Ba4Bi2O9", "space_group": "P-1", "property": "surface energy and band edges", "of": {"face": "(1 0 -2)", "terminations": ["O, with Ba2Bi4O8 at 0.39 Å beneath it as cut", "O, with 2 O at 1.45 Å beneath it as cut"]}, "method": {"name": "r²SCAN on a slab, with HSE06 for the band edges that are marked so", "program": "dft", "known_error": "In our tests on ten faces, ionisation energies were on average 0.4 eV off in HSE06 and 0.8 in r²SCAN, and up to 1.1 and 1.7 too low (MgO), and seven faces' affinities 0.3 and 0.4 eV off on average, and up to 0.9 and 1.2; the surface energy is untested."}, "notes": ["The band edges are the crystal's own, and leave out the face's states in the gap, which either side may hold.", "The cut parts a slightly buckled plane of atoms, and a face that ends in the whole plane can have very different values.", "The slab's two sides differ, so its energy and stress are their means, and any pair of numbers is in the order of the terminations.", "The slab is bare and stoichiometric. A learned potential (PET-OMat) chose its cut and starting positions, from which r²SCAN relaxed it, with its middle held. A reconstruction may have been missed.", "The remaining notes are on the crystal's structure and ground state.", "The gap in r²SCAN is typically 20 to 30% too narrow, by our tests."], "caution": "Some of these results are doubtful; see the notes after them.", "values": {"mean_surface_energy_J_per_m2": 0.69, "ionisation_energy_eV": [5.03, 4.53], "electron_affinity_eV": [3.67, 3.17], "ionisation_energy_hse06_eV": [5.68, 5.26], "electron_affinity_hse06_eV": [3.45, 3.02], "filled_surface_states_above_valence_top_eV": 0.89, "empty_surface_states_below_conduction_bottom_eV": 0.28, "mean_tensile_surface_stress_averaged_over_directions_N_per_m": 0.7, "outer_atoms_move_out_from_slab_middle_A": [{"O": 0.41}, {"O": -1.31}]}, "structure": {"cell": {"a": 6.242, "b": 8.797, "c": 11.012, "alpha": 113.94, "beta": 105.86, "gamma": 90.93}, "sites": [["Ba", "2i", 0.151, 0.3879, 0.3097], ["Ba", "2i", 0.1507, 0.9104, 0.3111], ["Ba", "2i", 0.3263, 0.3265, 0.6594], ["Ba", "2i", 0.4948, 0.7435, 0.9952], ["Bi", "1a", 0, 0, 0], ["Bi", "1c", 0, 0.5, 0], ["Bi", "2i", 0.3484, 0.8445, 0.6771], ["O", "2i", 0.0547, 0.7604, 1.0048], ["O", "2i", 0.0675, 0.8115, 0.5141], ["O", "2i", 0.1261, 0.9347, 0.8263], ["O", "2i", 0.2238, 0.425, 0.8883], ["O", "2i", 0.2553, 0.5732, 0.1871], ["O", "2i", 0.2858, 0.6229, 0.687], ["O", "2i", 0.3267, 0.112, 0.1364], ["O", "2i", 0.4318, 0.2324, 0.4375], ["O", "2i", 0.4349, 0.0906, 0.7291]], "relaxed_in": "r²SCAN", "starting_structure": "a guess, made by putting other elements into another crystal's structure, and relaxing or resizing it with learned potentials", "slab": {"atoms": 150, "thickness_A": 22.3, "surface_cell": {"a": 8.8, "b": 14.04, "gamma": 72.9}}}, "ground_state": {"method": "r²SCAN", "program": "dft", "energy_above_hull_meV_per_atom": 0, "magnetic_order": "none"}, "notes_on_the_results": {"notes": ["Relaxing forms new O–O bonds of 1.47 Å.", "It moves O atoms by up to 2.0 Å, so the values are of a face that has rearranged, and may no longer end as it was cut.", "The slab has a gap of at most 0.2 eV, because its faces have states of their own or charge passes between them. Moments or a larger reconstruction could widen the gap and lower the energy.", "The cut breaks 12.7 Ba–O (2.52 to 3.31 Å) and 4.2 Bi–O (2.05 to 2.34 Å) bonds per nm², besides 5.9 Ba–O (3.40 to 3.65 Å) contacts, for the two new faces together.", "The values leave out spin–orbit coupling, which takes the crystal's gap from 1.36 to 1.39 eV, and can move both band edges.", "Another cut of this face, which the learned potential puts about as low or lower, wasn't calculated to the end or failed a check."]}, "run_times": {"this_property": ["The learned potential PET-OMat, first guess at the structure, which DFT may not use (30 atoms): 12 s on 4 vCPUs (AMD EPYC).", "The learned potential PET-OMat, screening and relaxations of candidate slabs, 3 runs (at most 128 atoms): from 2.1 min (1 face) to 19 min (19 faces) on 16 vCPUs, summing to 24 min.", "r²SCAN single point, 20 runs: from 12 s (30 atoms, 32 k-points) to 13 min (150 atoms, 28 k-points, cell with vacuum) on 16 vCPUs (AMD EPYC), summing to 54 min.", "r²SCAN relaxation in a fixed cell, 9 runs (cell with vacuum): from 43 s (90 atoms, 3 k-points, 6 steps) to 7.8 min (180 atoms, 12 k-points, 8 steps) on 16 vCPUs (AMD EPYC), summing to 27 min.", "r²SCAN single point with band energies, 5 runs: from 13 s (30 atoms, 45 k-points, bands at 1 k-point) to 13 min (180 atoms, 25 k-points, bands at 14 k-points, cell with vacuum) on 16 vCPUs (AMD EPYC), summing to 31 min.", "r²SCAN single point with band energies (30 atoms, 16 k-points, bands at 1 k-point): 24 s on 4 vCPUs (AMD EPYC).", "HSE06 single point with band energies (30 atoms, 20 k-points, bands at 1 k-point): 31 s on 32 vCPUs (AMD EPYC).", "HSE06 single point (90 atoms, 4 k-points, cell with vacuum): 3.8 min on 16 vCPUs (AMD EPYC).", "Together these used 37 vCPU-hours.", "These runs were for 5 cuts of its faces together."]}}